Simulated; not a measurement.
{"formula": "TlAg2MnS4", "space_group": "I-42m", "property": "magnetic ground state among collinear orders", "method": {"name": "r²SCAN", "program": "dft", "known_error": "On metals of V to Ni other than oxides and halides in our tests, it told rightly whether a magnet has a net moment or is an antiferromagnet in 82 of 96, made strong magnets' net moments 14% too large on average, and gave moments to 13 of 22 that have no magnetic order. Its competing phases and elements may have used any of our builds. Put on one zero, their energies agreed within 0.13 meV per atom in nine of ten, but about one magnetic run in fifty ended in another state."}, "notes": ["The moments are spins alone, and a site's is that within a sphere whose radius is about 0.4 of its atom's shortest bond.", "The values with spin–orbit coupling rest on a further run, with no atom moved and the spins started along c. All the others leave it out.", "The polarisation is averaged over about 0.1 eV.", "In our tests r²SCAN made most magnetic metals' net moments too large, a few by over half. A weak moment can be several times too large, and even a large one may not be real.", "Without a U, r²SCAN can turn an insulating sulfide or selenide with moments into a metal, as r²SCAN did GaV₄S₈ in our tests, though most such metals had no gap in HSE06 either."], "caution": "Some of these results are doubtful; see the notes after them.", "values": {"magnetic_order": "ferromagnetic", "kind_of_order_is_decided_in_this_method": true, "net_moment_μB_per_formula_unit": 2.0, "magnetisation_T": 0.13, "site_moments_μB": {"Tl": -0.05, "Ag": -0.06, "Mn": 2.48, "S": -0.11}, "spin_polarisation_at_fermi_level_percent": 96, "whole_band_gap_of_the_insulating_spin_eV": 1.03, "with_spin_orbit": {"sizes_of_spin_moments_μB": {"Mn": 2.47}, "net_spin_moment_μB_per_formula_unit": 2.0}, "without_it_on_the_same_k_points": {"sizes_of_spin_moments_μB": {"Mn": 2.47}, "net_spin_moment_μB_per_formula_unit": 2.0}, "list_of_orders": [{"order": "parallel spins", "energy_meV_per_magnetic_atom": 0}, {"order": "spins opposed in all of the Mn–Mn pairs at 6.31 Å and half at 6.45 Å", "energy_meV_per_magnetic_atom": 44}, {"order": "spins opposed in 1/4 of the Mn–Mn pairs at 6.31 Å and 1/4 at 6.45 Å", "energy_meV_per_magnetic_atom": 45}, {"order": "spins opposed in half of the Mn–Mn pairs at 6.31 Å and half at 6.45 Å", "energy_meV_per_magnetic_atom": 68}]}, "structure": {"cell": {"a": 6.291, "c": 9.399}, "sites": [["Tl", "2a", 0, 0, 0], ["Ag", "4d", 0, 0.5, 0.25], ["Mn", "2b", 0, 0, 0.5], ["S", "8i", 0.1966, 0.1966, 0.3668]], "relaxed_in": "r²SCAN", "starting_structure": "a calculated one from the Alexandria database"}, "ground_state": {"method": "r²SCAN", "program": "dft", "energy_above_hull_meV_per_atom": 108}, "notes_on_the_results": {"notes": ["By their coarse meshes of k-points, the list's energies can be several meV off.", "This is the lowest state found from nine collinear starts. The list's distances and energies, per Mn, are from rougher runs with fewer k-points, on the structure relaxed from parallel spins. With the two compared states relaxed and with the full k-points, the best other state lies 12.2 meV per Mn higher. The list leaves out further states, from +84 up.", "The best other state, which lay at +44 meV per Mn in the rougher runs, has relaxed into a structure that differs from the ground state's by a strain of up to 7.7% and shifts of up to 0.11 Å. A start with parallel spins that is relaxed from there reaches no clearly lower form.", "It is a half-metal, with its gap in the minority spin."]}}